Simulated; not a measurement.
{"formula": "LiTlHfCl6", "space_group": "P-31c", "property": "relaxed structure and formation energy", "method": {"name": "r²SCAN+rVV10", "program": "our DFT code"}, "notes": ["A learned potential took the relaxation's first steps, and DFT finished it. No distortion of lower symmetry was looked for, except any that an order of spins or orbitals brings, so the crystal may be unstable against one.", "The values with spin–orbit coupling rest on a further run, with no atom moved. All the others leave it out. In our tests on six compounds, our DFT code and VASP differed by 0.01 eV per atom on average in the coupling's effect on the formation energy.", "The hull is built from a list of measured and predicted phases of these elements, in the same method. Most of those were relaxed by a learned potential and then loosely by DFT, which in a few left the potential's cell as it was.", "In our tests the cohesive energies of 22 transition metals missed by 0.4 eV per atom on average, and a compound carries its elements' errors in proportion.", "Without spin–orbit coupling, which lowers free atoms of Tl, Pb, Bi and Po, the cohesive energy is too high.", "The formation energy is relative to bcc Li, hcp Tl, hcp Hf and Cl₂ molecules.", "Our list of phases has no other structure of this formula, so none was compared.", "The gap of a halide in r²SCAN+rVV10 is typically 25 to 35% too narrow, by our tests.", "With spin–orbit coupling a gap in r²SCAN+rVV10 is usually too narrow, so it needn't be nearer the real one than the gap without."], "values": {"formation_energy_eV_per_atom": -1.974, "energy_above_hull_meV_per_atom": 35, "cohesive_energy_eV_per_atom": 4.03, "band_gap_eV": 3.62, "gap_is_direct": false, "least_direct_gap_eV": 3.86, "density_g_per_cm3": 3.99, "volume_Å3_per_atom": 27.85, "magnetic_order": "none", "formation_energy_with_spin_orbit_eV_per_atom": -1.951, "band_gap_with_spin_orbit_eV": 3.5, "least_direct_gap_with_spin_orbit_eV": 3.71, "dimensions_of_bonding": 3, "is_polar": false, "nearest_neighbours_Å": {"Hf–Cl": 2.46, "Li–Cl": 2.54, "Tl–Cl": 3.14}, "neighbours": {"Li": "6 Cl at 2.54 Å [LiCl₆ octahedron, angles 81 to 97°]", "Tl": "6 Cl at 3.14 Å [TlCl₆ octahedron, angles 84 to 96°]", "Hf": "6 Cl at 2.46 Å [HfCl₆ octahedron, angles 84 to 97°]", "Cl": "1 Hf at 2.46 Å, 1 Li at 2.54 Å and 1 Tl at 3.14 Å"}, "shortest_distances_of_other_pairs_Å": {"Li–Hf": 3.76}, "lowest_mixture_of_other_formulas": [{"formula": "Li2HfCl6", "space_group": "P-31c", "share_of_atoms": 0.5, "formation_energy_eV_per_atom": -2.18, "structure_is_by_analogy": true}, {"formula": "Tl2HfCl6", "space_group": "P2_1/c", "share_of_atoms": 0.5, "formation_energy_eV_per_atom": -1.836, "structure_is_from": "Alexandria"}], "energy_above_that_mixture_meV_per_atom": 35}, "structure": {"cell": {"a": 6.511, "c": 13.656}, "sites": [["Li", "2c", "1/3", "2/3", 0.25], ["Tl", "2b", 0, 0, 0], ["Hf", "2d", "2/3", "1/3", 0.25], ["Cl", "12i", 0.0101, 0.3784, 0.6458]], "relaxed_in": "r²SCAN+rVV10", "before_relaxation": {"source": "a calculated one from the Alexandria database", "space_group": "P-31c", "cell": {"a": 6.644, "c": 14.102}, "sites": [["Li", "2c", "1/3", "2/3", 0.25], ["Tl", "2b", 0, 0, 0], ["Hf", "2d", "2/3", "1/3", 0.25], ["Cl", "12i", 0.0153, 0.3812, 0.649]]}}, "notes_on_the_results": {"notes": ["Through its 6 Cl, Li shares edges with 3 Hf, and corners with 6 Tl. Through its 6 Cl, Tl shares corners with 6 Li and 6 Hf. Through its 6 Cl, Hf shares edges with 3 Li, and corners with 6 Tl.", "No moments survive from a start with parallel spins.", "The band gap is indirect, from Γ to M. The least direct gap lies at Γ."], "on_the_method": {"known_error": "On compounds with a large volume per atom in our tests, it missed measured formation enthalpies by 0.06 eV per atom and volumes by 1.7% on average. Its competing phases and elements may have used any of our builds. Put on one zero, their energies agreed within 0.13 meV per atom in nine of ten, but about one magnetic run in fifty ended in another state."}}, "run_times": {"relaxation_and_ground_state": ["The learned potential PET-MAD, first guess at the structure, which DFT may not use (18 atoms): 19 s on 4 vCPUs (AMD EPYC).", "Our DFT code, r²SCAN+rVV10 single point, 2 runs (18 atoms): 16 s (18 k-points) and 32 s (32 k-points, spin-polarised) on 4 vCPUs (Intel Xeon).", "Our DFT code, r²SCAN+rVV10 relaxation, 2 runs (18 atoms): 10 s (108 k-points, 2 steps) and 15 s (32 k-points, 7 steps) on 16 vCPUs (Intel Xeon).", "Our DFT code, r²SCAN+rVV10 single point with band energies, 2 runs (18 atoms, 32 k-points): 11 s (bands at 23 k-points) and 14 s (bands at 38 k-points) on 16 vCPUs (Intel Xeon).", "Our DFT code, r²SCAN+rVV10+SOC single point with band energies, 2 runs (18 atoms, 18 k-points): 22 s (with a search for the band edges over many further k-points) and 43 s (bands at 10 k-points) on 16 vCPUs (Intel Xeon).", "Together these used 35 vCPU-minutes."]}}